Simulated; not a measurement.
{"formula": "MgTi2Sn", "space_group": "P4/mmm", "property": "Bader charges", "method": {"name": "r²SCAN, with Bader's analysis of the density", "program": "our DFT code", "known_error": "In our tests on over 100 crystals, our DFT code's and VASP's mean charges of an element differed by 0.01 e in the median, and by about 0.3 e at most, in perchlorates, where our DFT code's match a calculation with all the electrons."}, "notes": ["A Bader charge is not an oxidation state: in a salt it's usually smaller, and in an alloy it also counts how the atoms share the space.", "Our own script averages the atoms' charges, and gives any maximum of the density on a bond between two like atoms of a non-metal or metalloid to those atoms.", "Electrons between the atoms, as in an electride, count as an atom's unless the density has a maximum there.", "The values leave out spin–orbit coupling.", "The remaining notes are on the crystal's structure and ground state.", "r²SCAN can give a metal moments that are too large, or that the real one lacks, and can choose the wrong order."], "caution": "The crystal's structure or ground state is in some doubt; see the notes after the results.", "values": {"mean_charges_e": {"Mg": 1.49, "Ti": 0.33, "Sn": -2.15}, "mean_basin_volumes_Å3": {"Mg": 6.2, "Ti": 17.8, "Sn": 34.6}}, "structure": {"cell": {"a": 4.178, "c": 4.378}, "sites": [["Mg", "1a", 0, 0, 0], ["Ti", "2e", 0, 0.5, 0.5], ["Sn", "1c", 0.5, 0.5, 0]], "relaxed_in": "r²SCAN", "starting_structure": "a calculated one from the Alexandria database"}, "ground_state": {"method": "r²SCAN", "program": "our DFT code", "energy_above_hull_meV_per_atom": 87, "magnetic_order": "antiferromagnetic"}, "notes_on_the_results": {"notes": ["The remaining notes are on the crystal's structure and ground state.", "In its magnetic order, a distortion strains the crystal by up to 0.5%, which is averaged out in the structure that is given."]}, "run_times": {"this_property": ["Our DFT code, r²SCAN single point with Bader charges (8 atoms, 1,408 k-points, spin-polarised): 99 s on 16 vCPUs (Intel Xeon)."]}}